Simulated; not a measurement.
{"formula": "K3Sc2NpS6", "space_group": "C2/m", "property": "Mössbauer parameters", "of": {"nucleus": "237Np"}, "method": {"name": "r²SCAN", "program": "dft", "known_error": "In our tests its isomer shifts missed 6 measured ones by 6 mm/s on average, of a range of 92."}, "notes": ["The parameters are for atoms at rest. They are calculated with harder PAW data than usual. Velocities are for the γ ray of 59.54 keV. The coupling is eQVzz, for the ground level's tabulated quadrupole moment Q of +3886 mb (Stone, IAEA, INDC(NDS)-0833, 2021).", "The isomer shift is against NpAl₂, from the density at the nucleus by a straight line that is fitted to the measured shifts of 6 sites. So few sites, of which only one is in a metal, make the known error itself unsure. The one of Np(VI) was missed by 16 mm/s when it was left out of the fit. We haven't compared this nucleus's calculated couplings with measured ones.", "Spin–orbit coupling is left out, which can move the gradients at and beside Np. In our tests it moved some heavy elements' by next to nothing, and Bi's in Bi₂Se₃ by over half.", "The gradients are those of the magnetic state, whose order, uneven filling of the orbitals or slight distortion can give a site a gradient or an asymmetry that the structure's symmetry forbids.", "The remaining notes are on the crystal's structure and ground state.", "A partly filled 5f shell has several states in r²SCAN, and a calculation can end in one that is up to 0.1 eV per atom above the lowest, with another gap and another ranking of the magnetic orders.", "The ground state's moments on neptunium are the spins alone, without the orbital moments that spin–orbit coupling brings. The real moments on neptunium, and their order, may be quite different, or they may vanish.", "r²SCAN puts the filled 5f levels of neptunium too high and the empty ones too low, so the real gap may be much wider than r²SCAN's.", "r²SCAN can choose the wrong magnetic order, or give one to a crystal that really has none."], "structure": {"cell": {"a": 6.838, "b": 11.819, "c": 7.636, "beta": 107.28}, "sites": [["K", "2a", 0, 0, 0], ["K", "4g", 0, 0.3358, 0], ["Sc", "4h", 0, 0.1662, 0.5], ["Np", "2d", 0, 0.5, 0.5], ["S", "4i", 0.214, 0, 0.6966], ["S", "8j", 0.2426, 0.3244, 0.6972]], "relaxed_in": "r²SCAN", "starting_structure": "a calculated one from the Alexandria database"}, "values": {"sites": {"Np": {"isomer_shift_mm_per_s": 21, "quadrupole_coupling_mm_per_s": null}}}, "ground_state": {"method": "r²SCAN", "program": "dft", "energy_above_hull_meV_per_atom": 15, "magnetic_order": "antiferromagnetic"}, "notes_on_the_results": {"notes": ["At Np the calculation gives a quadrupole coupling eQVzz of +34.73 mm/s, from Vzz = +17.8 at 54° to its shortest bond (to S) and η = 0.33, with Vzz in 10²¹ V/m².", "No quadrupole coupling is given as a value, since the f shell may be partly filled, and this calculation can't be relied on for which of its orbitals are filled.", "No hyperfine field is given, since at Np it usually comes mostly from the 5f electrons' orbital moment, which needs spin–orbit coupling."]}, "run_times": {"this_property": ["r²SCAN single point with electric field gradients, with its SCF unconverged (24 atoms, 90 k-points, spin-polarised, 800 eV cutoff): 11 min on 16 vCPUs (Intel Xeon).", "r²SCAN single point with electric field gradients (24 atoms, 90 k-points, spin-polarised, 800 eV cutoff): 7.7 min on 16 vCPUs (Intel Xeon).", "Together these used 4.9 vCPU-hours."]}}